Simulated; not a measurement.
{"formula": "Al2GeO4(OH)2", "space_group": "C2/c", "property": "effective masses", "method": {"name": "r²SCAN without spin–orbit coupling or phonons, as the bare bands' conductivity masses, averaged over each edge's carriers at 300 K", "program": "The DFT code and BoltzTraP2 26.3.1", "known_error": "We have no test on bands as narrow as its holes', whose masses depend strongly on the functional, and whose real carriers often hop as small polarons, while in our tests the electrons' masses of 12 semiconductors were 8% off HSE06's."}, "notes": ["A carrier's mass is the harmonic mean over directions.", "The distance to the next band is the least at one k-point, among the states within 0.1 eV of the edge.", "Coordinates of k are in the reciprocal axes of the conventional cell.", "The remaining notes are on the crystal's structure and ground state.", "The gap in r²SCAN is typically 20 to 30% too narrow, by our tests."], "values": {"electron_mass_mₑ": 0.46, "electron_masses_by_direction_mₑ": {"at 18° from a": 0.41, "along b": 0.48, "at 18° from the normal to the ab plane": 0.49}, "electron_density_of_states_mass_mₑ": 0.45, "effective_density_of_conduction_states_at_300_K_per_cm3": 7.6e+18, "conduction_bottom_at": "Γ", "distance_to_the_next_conduction_band_eV": 1.43, "hole_mass_mₑ": 10, "hole_masses_by_direction_mₑ": {"along b": 8.9, "at 19° from a": 9.3, "at 19° from the normal to the ab plane": 14}, "hole_density_of_states_mass_mₑ": 26, "effective_density_of_valence_states_at_300_K_per_cm3": 3.2e+21, "valence_top_at": "near k = (0.12, 0.53, 0.19)", "distance_to_the_next_valence_band_eV": 0.0}, "structure": {"cell": {"a": 5.324, "b": 8.405, "c": 8.954, "beta": 102.29}, "sites": [["Al", "8f", 0.0774, 0.134, 0.4139], ["Ge", "4e", 0, 0.778, 0.25], ["O", "8f", 0.0701, 0.0921, 0.91], ["O", "8f", 0.0955, 0.3492, 0.4594], ["O", "8f", 0.2284, 0.1552, 0.2376], ["H", "8f", 0.0664, 0.4039, 0.0505]], "relaxed_in": "r²SCAN", "starting_structure": "a calculated one from the Materials Project"}, "ground_state": {"method": "r²SCAN", "program": "dft", "energy_above_hull_meV_per_atom": 7, "magnetic_order": "none"}, "run_times": {"this_property": ["r²SCAN single point with band energies, 5 runs (22 atoms, 48 k-points): from 9 s (bands at 88 k-points) to 18 s (bands at 320 k-points) on 16 vCPUs (AMD EPYC), summing to 70 s.", "r²SCAN single point with band energies (22 atoms, 48 k-points, bands at 1 k-point): 8 s on 4 vCPUs (AMD EPYC).", "BoltzTraP2, band interpolation and Boltzmann transport (22 atoms, 9 bands, 608 irreducible k-points): 9 s on 4 vCPUs (AMD EPYC).", "Together these used 20 vCPU-minutes."]}}